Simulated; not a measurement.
{"formula": "ZrIrSb", "space_group": "F-43m", "property": "Mössbauer parameters", "of": {"nucleus": "193Ir"}, "method": {"name": "r²SCAN", "program": "dft", "known_error": "In our tests its isomer shifts missed 7 measured ones by 0.12 mm/s on average, of a range of 2.5, but none was in an alloy."}, "notes": ["The parameters are for atoms at rest. They are calculated with harder PAW data than usual. Velocities are for the γ ray of 73 keV.", "The isomer shift is against Ir metal, from the density at the nucleus by a straight line that is fitted to the measured shifts of 7 sites. So few sites make the known error itself unsure, and five of them are complex ions, which we calculated in salts of our own choice.", "The line was fitted to shifts from −2.26 to +0.26 mm/s, so one outside that range may be further off.", "The values leave out spin–orbit coupling.", "The remaining notes are on the crystal's structure and ground state.", "The gap in r²SCAN is typically 20 to 30% too narrow, by our tests.", "With spin–orbit coupling a gap in r²SCAN is usually too narrow, so it needn't be nearer the real one than the gap without."], "structure": {"cell": {"a": 6.33}, "sites": [["Zr", "4a", 0, 0, 0], ["Ir", "4c", 0.25, 0.25, 0.25], ["Sb", "4b", 0.5, 0.5, 0.5]], "relaxed_in": "r²SCAN", "starting_structure": "a calculated one, made by putting other elements into a structure from the Materials Project or the Crystallography Open Database and relaxing it with the learned potential PET-OMat"}, "values": {"sites": {"Ir": {"isomer_shift_mm_per_s": 0.32, "quadrupole_splitting_mm_per_s": 0}}}, "ground_state": {"method": "r²SCAN", "program": "dft", "energy_above_hull_meV_per_atom": 0, "magnetic_order": "none"}, "notes_on_the_results": {"notes": ["By Löwdin's projections, Ir's d orbitals hold 8.15 electrons. These counts move charge from anions to cations, so they compare only between sites with like neighbours, and to about 0.03 electron."]}, "run_times": {"this_property": ["r²SCAN single point with electric field gradients (3 atoms, 9×9×9 k-mesh, 800 eV cutoff): 6 s on 4 vCPUs (AMD EPYC).", "r²SCAN single point (3 atoms, 9×9×9 k-mesh): 3 s on 4 vCPUs (AMD EPYC).", "Together these used 36 vCPU-seconds."]}}